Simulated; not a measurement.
{"material": "amorphous SiO₂/largely crystalline HfO₂ with an oxide layer of 75% Ge and 25% Sc", "family": "dipole layers between amorphous silica and largely crystalline hafnia", "design": {"dopant": "Ge", "codopant": "Sc", "share": 25}, "added_cations_1e14_per_cm2": {"Ge": 5.44, "Sc": 1.81}, "method": "Learned potentials made this structure. NEP89 quenched the two films, and PET-MAD relaxed them, and then, with every mass set to 25 u, melted the middle of the stack at 5000 K, held it at 3200 K for 4.5 ps, cooled it to 1400 K in 9 ps and then to 100 K, and relaxed it. r²SCAN at 500 eV (PAW, Γ point, dipole correction) then relaxed it for up to 12 steps, towards 0.12 eV/Å. Atoms tagged 0 stayed where the potentials put them, and those tagged 2 moved as one body. The undoped stacks' and crystalline oxides' values were calculated beforehand in the DFT code, with the same PAW files. A threshold shift is the vacuum step of a blank, which is the same stack with a layer of HfO₂, less this stack's.", "check_against_measurements": "This method missed its check: for six elements, differences between mean shifts were 0.32 V off, where 0.25 was allowed and predicting no change gives 0.44. That supports a large change's direction, and not its size. The other quantities are unchecked. No measured shift was compared for Ge. Measured with Sc alone, in other stacks: −0.05 V for a whole film of its oxide, with fixed charge taken out (Adachi et al., ECS Transactions 11(4), 157, 2007).", "limits": "There is no silicon channel, gate metal or fixed charge, and the layer was put at the interface by hand. The potentials have no explicit long-range electrostatics. PET-MAD's energies favour large dipoles more than r²SCAN's do, so it probably exaggerates differences between layers. The slab's free faces can set its gap. The melt's height is fixed by an assumed volume for each oxide, which the added thickness mostly repeats.", "note": "This is one small glass. Its step scatters from glass to glass by 0.6 to 1.2 V, depending on the layer, so only the mean of many is a prediction. A state's shares are as the DFT code divides it among the atoms, and another division would give other shares.", "zero_of_the_shifts": "The blank only adds HfO₂ to HfO₂, which should shift nothing, yet its vacuum step lies 0.26 ± 0.05 V from that of the stack with no layer, for an unknown cause. So the zero of these shifts is unsure by about that much, and those from the blank were mostly more negative than the measured ones. This layer's mean shift is negative from the blank and positive from the stack with no layer, so the calculation doesn't show which way it moves a threshold.", "threshold_shift_of_all_cells_V": {"mean": -0.176, "standard_error": 0.079, "cells": 125, "mean_from_the_stack_with_no_layer": 0.093}, "r2SCAN": {"vacuum_step_hafnia_less_silica_eV": -1.838, "slab_gap_eV": 3.968, "highest_filled_state_shares": {"O": 0.96, "Si": 0.03, "Hf": 0.01, "Ge": 0.0, "Sc": 0.0}, "lowest_empty_state_shares": {"O": 0.56, "Si": 0.01, "Hf": 0.07, "Ge": 0.33, "Sc": 0.04}, "threshold_shift_V": 0.22, "largest_force_left_eV_per_angstrom": 0.113, "dopants": {"Ge": {"effective_coordination_number": 4.11, "oxygen_bond_angstrom": 1.776, "share_of_its_oxygens_on_Si": 0.23, "share_of_its_oxygens_on_Hf": 0.59}, "Sc": {"effective_coordination_number": 3.89, "oxygen_bond_angstrom": 1.981, "share_of_its_oxygens_on_Si": 0.62, "share_of_its_oxygens_on_Hf": 0.25}}, "Si_O_Si_bridges": 39, "oxygens_on_one_Si": 19, "O_O_bonds": 0}, "structure_from_the_learned_potentials": {"cell_angstrom": [10.5, 10.5, 29.0], "elements": "O O O O O O Si Si O Si Si O Si Si O O O Si O O O O O Si O Si O O O O O O Si O O Si Si Si O Si O O O O Si O O O Si O O Si Si Si O Si O O O Si O Si O O O Si O O O Si O O O Hf O Hf O O Hf O O O O O Hf Hf O O O O O O Hf O Hf O O O O Hf O O O O O O Hf Hf Hf Hf O O Hf O O O Hf Hf O O O Hf O O O Hf Hf Hf O Hf O O O Hf Hf O O Hf O O O O O Hf Ge O O O O O Ge O Ge O O O O Ge O O Ge Sc Sc O O O Ge", "tags": "01001011010111000000111110000110010111011001010100001110001000111111111121122112221212221211211211112221111212112222212221212222212112111211211111111111111111111111111", "positions_angstrom": [[6.141, 8.973, 7.335], [2.849, 1.222, 10.369], [9.391, 1.949, 9.095], [10.166, 5.298, 6.289], [1.131, 7.874, 9.888], [6.963, 2.756, 8.448], [8.344, 3.21, 9.21], [0.787, 9.688, 13.341], [1.742, 6.793, 5.517], [4.623, 8.899, 10.491], [8.683, 5.002, 6.895], [8.57, 0.132, 11.125], [8.106, 3.921, 12.334], [7.012, 3.822, 18.984], [5.403, 3.307, 6.49], [3.148, 7.397, 7.694], [1.824, 9.548, 8.018], [3.17, 6.574, 6.289], [3.683, 3.306, 8.468], [4.172, 9.455, 9.084], [7.82, 8.162, 12.024], [8.85, 1.684, 15.678], [9.654, 6.642, 10.935], [3.445, 2.7, 9.977], [4.694, 7.309, 10.251], [0.199, 6.823, 6.039], [8.494, 9.266, 6.611], [4.538, 7.1, 5.561], [6.724, 8.22, 5.04], [4.945, 2.527, 10.664], [7.136, 4.866, 17.651], [7.877, 6.436, 6.674], [0.592, 8.653, 8.605], [2.508, 3.75, 10.755], [10.077, 9.801, 9.088], [9.015, 0.396, 9.576], [0.537, 7.417, 11.31], [7.375, 9.708, 11.781], [7.638, 0.006, 8.849], [8.104, 6.714, 11.366], [9.338, 3.403, 13.163], [3.407, 5.007, 6.541], [8.854, 4.558, 8.468], [1.643, 6.512, 11.996], [5.357, 8.448, 5.978], [7.868, 5.532, 12.456], [4.016, 9.436, 6.32], [5.324, 2.226, 15.307], [8.147, 7.855, 5.829], [7.968, 3.675, 6.21], [6.979, 1.038, 6.502], [7.304, 10.127, 7.323], [3.213, 8.401, 14.985], [5.582, 6.017, 9.88], [6.953, 10.434, 13.152], [4.506, 4.257, 7.456], [0.11, 7.644, 7.441], [5.345, 5.358, 8.37], [6.028, 9.575, 10.887], [3.329, 9.028, 7.768], [9.567, 7.525, 5.061], [6.842, 2.643, 6.838], [8.107, 3.544, 10.754], [10.072, 10.195, 14.292], [3.214, 6.756, 14.812], [10.155, 0.62, 15.636], [5.134, 5.106, 11.162], [3.106, 4.258, 15.998], [7.146, 6.426, 10.069], [2.986, 0.418, 11.805], [0.161, 8.645, 12.289], [1.503, 0.375, 12.482], [10.419, 3.58, 23.958], [5.252, 1.427, 19.843], [6.413, 10.465, 16.009], [10.417, 10.27, 22.433], [5.168, 9.152, 22.146], [3.298, 8.824, 16.537], [6.889, 9.337, 18.632], [5.167, 6.43, 21.946], [5.168, 3.901, 22.136], [6.916, 3.581, 23.956], [3.372, 5.378, 20.346], [8.667, 9.156, 22.14], [5.186, 6.609, 19.708], [6.917, 5.019, 22.427], [10.42, 6.386, 23.898], [10.415, 1.137, 23.91], [6.818, 5.135, 20.096], [1.667, 9.151, 22.141], [10.405, 5.298, 20.336], [3.553, 7.88, 19.66], [1.667, 7.678, 23.53], [1.843, 3.234, 18.374], [6.41, 6.185, 16.536], [8.668, 3.906, 22.144], [6.01, 2.696, 18.135], [0.733, 6.67, 15.869], [7.944, 0.672, 18.184], [5.378, 0.231, 14.214], [5.175, 1.18, 21.949], [8.668, 6.433, 21.944], [3.414, 8.826, 23.96], [6.913, 2.645, 20.308], [3.434, 0.208, 20.328], [5.646, 5.076, 15.137], [3.24, 9.514, 18.361], [1.668, 2.432, 23.535], [8.689, 1.572, 19.891], [5.167, 7.68, 23.533], [5.13, 10.435, 18.422], [9.553, 6.088, 18.196], [10.42, 5.017, 22.427], [3.418, 6.384, 23.902], [1.672, 6.428, 21.944], [10.416, 8.828, 23.957], [3.417, 10.265, 22.432], [7.057, 1.639, 16.624], [6.917, 6.387, 23.901], [6.918, 8.829, 23.959], [8.669, 1.185, 21.949], [1.651, 6.941, 19.899], [1.669, 3.898, 22.14], [1.987, 0.524, 18.217], [3.419, 3.578, 23.957], [3.418, 5.016, 22.427], [8.667, 7.683, 23.529], [5.169, 2.433, 23.531], [3.42, 1.136, 23.901], [0.032, 4.179, 18.652], [1.664, 1.178, 21.952], [8.823, 8.6, 18.522], [6.93, 0.015, 20.337], [6.918, 10.271, 22.434], [8.829, 6.943, 19.919], [3.726, 2.796, 19.741], [6.904, 7.81, 20.064], [8.668, 2.432, 23.536], [10.115, 4.32, 16.476], [8.595, 3.308, 18.714], [6.922, 1.138, 23.909], [10.276, 0.06, 19.961], [5.839, 7.659, 17.837], [1.909, 1.646, 19.786], [3.181, 4.397, 18.795], [0.036, 2.543, 19.961], [8.212, 6.652, 15.776], [10.222, 10.185, 16.938], [1.333, 4.576, 14.073], [4.603, 5.29, 18.184], [9.684, 6.053, 16.441], [10.423, 7.872, 20.449], [10.383, 9.493, 18.536], [4.049, 1.013, 12.892], [1.339, 8.512, 18.524], [6.711, 3.215, 12.88], [1.755, 5.606, 18.388], [2.038, 5.579, 15.344], [3.465, 9.373, 11.524], [4.561, 8.96, 14.295], [5.283, 3.571, 11.981], [2.378, 4.822, 12.313], [10.404, 3.22, 14.778], [1.901, 9.006, 14.288], [4.048, 3.857, 13.273], [0.86, 1.659, 15.398], [4.528, 3.776, 15.018]]}, "structure_after_r2SCAN": {"cell_angstrom": [10.5, 10.5, 29.0], "elements": "O O O O O O Si Si O Si Si O Si Si O O O Si O O O O O Si O Si O O O O O O Si O O Si Si Si O Si O O O O Si O O O Si O O Si Si Si O Si O O O Si O Si O O O Si O O O Si O O O Hf O Hf O O Hf O O O O O Hf Hf O O O O O O Hf O Hf O O O O Hf O O O O O O Hf Hf Hf Hf O O Hf O O O Hf Hf O O O Hf O O O Hf Hf Hf O Hf O O O Hf Hf O O Hf O O O O O Hf Ge O O O O O Ge O Ge O O O O Ge O O Ge Sc Sc O O O Ge", "tags": "01001011010111000000111110000110010111011001010100001110001000111111111121122112221212221211211211112221111212112222212221212222212112111211211111111111111111111111111", "positions_angstrom": [[6.141, 8.973, 7.335], [2.904, 1.196, 10.38], [9.391, 1.949, 9.095], [10.166, 5.298, 6.289], [1.146, 7.867, 9.876], [6.963, 2.756, 8.448], [8.348, 3.207, 9.203], [0.856, 9.643, 13.345], [1.742, 6.793, 5.517], [4.66, 8.894, 10.478], [8.683, 5.002, 6.895], [8.591, 0.128, 11.121], [8.135, 3.908, 12.33], [7.128, 3.786, 18.993], [5.403, 3.307, 6.49], [3.148, 7.397, 7.694], [1.824, 9.548, 8.018], [3.17, 6.574, 6.289], [3.683, 3.306, 8.468], [4.172, 9.455, 9.084], [7.862, 8.145, 11.992], [8.931, 1.639, 15.68], [9.698, 6.605, 10.938], [3.482, 2.679, 9.976], [4.74, 7.306, 10.249], [0.199, 6.823, 6.039], [8.494, 9.266, 6.611], [4.538, 7.1, 5.561], [6.724, 8.22, 5.04], [4.992, 2.522, 10.642], [7.251, 4.831, 17.663], [7.877, 6.436, 6.674], [0.592, 8.653, 8.605], [2.555, 3.709, 10.792], [10.077, 9.801, 9.088], [9.018, 0.397, 9.571], [0.577, 7.387, 11.3], [7.409, 9.688, 11.767], [7.638, 0.006, 8.849], [8.144, 6.691, 11.351], [9.376, 3.389, 13.154], [3.407, 5.007, 6.541], [8.854, 4.558, 8.468], [1.694, 6.486, 11.979], [5.357, 8.448, 5.978], [7.901, 5.518, 12.45], [4.016, 9.436, 6.32], [5.395, 2.193, 15.318], [8.147, 7.855, 5.829], [7.968, 3.675, 6.21], [6.979, 1.038, 6.502], [7.304, 10.127, 7.323], [3.285, 8.366, 14.985], [5.617, 6.013, 9.873], [7.0, 10.395, 13.154], [4.506, 4.257, 7.456], [0.11, 7.644, 7.441], [5.345, 5.358, 8.37], [6.065, 9.574, 10.868], [3.329, 9.028, 7.768], [9.567, 7.525, 5.061], [6.842, 2.643, 6.838], [8.12, 3.537, 10.75], [10.144, 10.148, 14.3], [3.299, 6.722, 14.803], [10.242, 0.583, 15.629], [5.175, 5.095, 11.155], [3.211, 4.231, 16.003], [7.187, 6.401, 10.055], [3.048, 0.398, 11.818], [0.22, 8.606, 12.296], [1.568, 0.343, 12.505], [10.546, 3.534, 23.964], [5.376, 1.386, 19.848], [6.498, 10.434, 16.002], [10.544, 10.225, 22.439], [5.294, 9.107, 22.151], [3.394, 8.765, 16.544], [7.004, 9.29, 18.638], [5.293, 6.385, 21.952], [5.295, 3.855, 22.142], [7.042, 3.536, 23.962], [3.495, 5.323, 20.355], [8.794, 9.11, 22.146], [5.306, 6.564, 19.713], [7.044, 4.974, 22.432], [10.546, 6.341, 23.904], [10.542, 1.092, 23.916], [6.934, 5.087, 20.106], [1.793, 9.105, 22.147], [10.536, 5.258, 20.339], [3.667, 7.828, 19.669], [1.793, 7.633, 23.536], [1.962, 3.186, 18.397], [6.526, 6.14, 16.54], [8.795, 3.86, 22.15], [6.118, 2.659, 18.156], [0.847, 6.625, 15.918], [8.043, 0.633, 18.182], [5.441, 0.216, 14.22], [5.302, 1.134, 21.955], [8.794, 6.387, 21.949], [3.541, 8.781, 23.966], [7.035, 2.604, 20.323], [3.56, 0.165, 20.334], [5.766, 5.017, 15.154], [3.361, 9.457, 18.369], [1.794, 2.386, 23.54], [8.8, 1.526, 19.893], [5.293, 7.634, 23.539], [5.249, 10.388, 18.429], [9.679, 6.062, 18.22], [10.546, 4.972, 22.433], [3.544, 6.338, 23.908], [1.798, 6.382, 21.95], [10.542, 8.782, 23.963], [3.544, 10.219, 22.438], [7.145, 1.595, 16.633], [7.043, 6.342, 23.907], [7.044, 8.783, 23.964], [8.795, 1.14, 21.955], [1.762, 6.893, 19.907], [1.796, 3.853, 22.146], [2.091, 0.456, 18.24], [3.545, 3.532, 23.963], [3.545, 4.971, 22.433], [8.793, 7.637, 23.534], [5.296, 2.388, 23.537], [3.546, 1.09, 23.907], [0.146, 4.132, 18.657], [1.79, 1.133, 21.958], [8.948, 8.574, 18.553], [7.055, -0.024, 20.341], [7.044, 10.225, 22.44], [8.949, 6.919, 19.938], [3.85, 2.75, 19.749], [7.013, 7.767, 20.081], [8.794, 2.387, 23.541], [10.192, 4.277, 16.494], [8.711, 3.268, 18.73], [7.048, 1.092, 23.915], [10.387, 0.014, 19.969], [5.968, 7.602, 17.848], [2.026, 1.599, 19.789], [3.306, 4.354, 18.793], [0.152, 2.494, 19.961], [8.33, 6.628, 15.799], [10.321, 10.16, 16.941], [1.398, 4.553, 14.102], [4.724, 5.253, 18.188], [9.793, 6.021, 16.468], [10.55, 7.829, 20.473], [10.507, 9.465, 18.53], [4.112, 1.009, 12.896], [1.448, 8.458, 18.536], [6.746, 3.2, 12.877], [1.883, 5.557, 18.393], [2.135, 5.542, 15.365], [3.519, 9.354, 11.535], [4.618, 8.954, 14.294], [5.324, 3.56, 11.965], [2.436, 4.81, 12.324], [10.451, 3.189, 14.77], [1.96, 8.953, 14.301], [4.113, 3.853, 13.281], [0.932, 1.638, 15.388], [4.621, 3.745, 15.013]]}, "run_times": ["melt and quench of 2 cells with the learned potential PET-MAD, 64 runs (167 atoms): 2,068 to 11,118 s each on 4 vCPUs (AMD EPYC, Intel Xeon).", "r²SCAN relaxation, 128 runs (167 atoms): 99 to 1,210 s each on 16 vCPUs (AMD EPYC, Intel Xeon).", "HSE06 single point, 4 runs (167 atoms): 429 to 736 s each on 16 vCPUs (AMD EPYC)."]}